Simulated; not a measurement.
{"formula": "Tb3InS6", "space_group": "Pnnm", "property": "refractive index and optical absorption", "method": {"name": "r²SCAN by independent particles, moved to HSE06's gap, without excitons, local fields, phonons or spin–orbit coupling", "program": "our DFT code", "known_error": "We have no test with 4f electrons held in the core, and in our tests on 54 other crystals with direct gaps over 1.2 eV, it missed the refractive index measured below the gap by 3% on average."}, "notes": ["The 4f electrons of Tb are held in the core, so every transition from or to them is missing, and the real crystal can absorb light below these onsets.", "Spin–orbit coupling, which is left out, may lower the onsets.", "The onsets share the error of HSE06's gap. In our tests on six semiconductors with 4f electrons in the core, HSE06's gap was narrower than the measured one, mostly an edge of absorption, by 0.35 eV on average and by up to 0.6.", "The remaining notes are on the crystal's structure and ground state.", "Tb is calculated as trivalent, with its 4f electrons held in the core, so their moment and levels are left out. Its PAW file is pslibrary's, regenerated with an added f projector that was set by agreement with VASP.", "The gap in r²SCAN is typically 20 to 30% too narrow, by our tests."], "caution": "Some of these results are doubtful; see the notes after them.", "structure": {"cell": {"a": 13.525, "b": 16.493, "c": 3.856}, "sites": [["Tb", "4g", 0.2489, 0.1068, 0], ["Tb", "4g", 0.3106, 0.8539, 0], ["Tb", "4g", 0.4606, 0.2759, 0], ["In", "2a", 0, 0, 0], ["In", "2c", 0, 0.5, 0], ["S", "4g", 0.1122, 0.2536, 0], ["S", "4g", 0.1118, 0.8829, 0], ["S", "4g", 0.182, 0.7132, 0], ["S", "4g", 0.1917, 0.4796, 0], ["S", "4g", 0.4041, 0.5859, 0], ["S", "4g", 0.4798, 0.1046, 0]], "relaxed_in": "r²SCAN", "starting_structure": "a calculated one from the Materials Project"}, "values": {"refractive_index_at_long_wavelengths": 2.67, "electronic_permittivity": 7.13, "refractive_index_at_589_nm": 2.9, "refractive_index_at_589_nm_by_polarisation": {"along a": 2.84, "along b": 2.98, "along c": 2.87}, "birefringence_at_long_wavelengths": 0.078, "birefringence_at_589_nm": 0.14, "abbe_number": null, "onset_of_direct_absorption_at_1_per_μm_eV": 2.4, "onset_above_band_gap_eV": 0.62, "onset_of_direct_absorption_at_10_per_μm_eV": 3.38, "direct_absorption_at_589_nm_per_μm": 0.22, "efficiency_of_an_ideal_solar_cell_0.5_μm_thick_by_direct_absorption_percent": 13.2}, "ground_state": {"method": "r²SCAN", "program": "our DFT code", "energy_above_hull_meV_per_atom": 0, "magnetic_order_without_4f_moments": "none"}, "notes_on_the_results": {"notes": ["Every transition is moved up by 0.47 eV, which makes the least direct gap 1.78 eV, as in HSE06. That is also its band gap.", "The transition across r²SCAN's least direct gap, at Γ, is forbidden or nearly so: its Kane energy 2|p|²/m is under 0.01 eV. The first transition at that point whose mean Kane energy is 1 eV or more lies 0.85 eV higher.", "Direct absorption that is under 1 per μm, but can still matter in a thick piece, begins at the least direct gap of 1.78 eV.", "Some polarisation reaches 1 per μm at 2.24 eV, and at 2.49 eV all of them do, a spread of 0.24 eV. By axis, it is first reached at 2.43 eV along a, 2.24 eV along b and 2.49 eV along c.", "Up to 9 eV, the mean ε₂, smoothed by 0.1 eV, has a peak of 12 at 5.6 eV.", "Light of 589 nm lies above the direct gap, so the index there is the real part of a complex one, which we haven't tested and which can change fast with the wavelength. The mean index rises by 0.2305 from 656 to 486 nm, for an Abbe number of 8.2, which doesn't count, since the crystal absorbs at or near those wavelengths.", "Sunlight (AM1.5G) offers 20.3 mA/cm² above the band gap of 1.78 eV, of which a film 500 nm thick on a mirror, with no reflection at its front, absorbs 9.8. With only the radiative loss of a perfect absorber with that gap, a film's efficiency would be 13.2%.", "The remaining notes are on the crystal's structure and ground state.", "The crystal's relaxation began in space group P2_12_12 with 40 atoms in the primitive cell, and ended within 0.03 Å of the higher symmetry of space group Pnnm."]}, "run_times": {"this_property": ["Our DFT code, HSE06 single point with band energies (40 atoms, 10 k-points, bands at 7 k-points): 10 min on 32 vCPUs (AMD EPYC).", "Our DFT code, r²SCAN single point with independent-particle optics (40 atoms, 24 k-points, 386 bands, k·p interpolation between the k-points): 2.0 min on 16 vCPUs (AMD EPYC).", "Our DFT code, r²SCAN single point with independent-particle optics (40 atoms, 24 k-points, 1 k-point for the optics, 117 empty bands): 57 s on 16 vCPUs (AMD EPYC).", "Together these used 6.3 vCPU-hours."]}}